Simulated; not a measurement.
{"formula": "Ba2MgSbAs", "space_group": "Cmc2_1", "property": "Seebeck coefficient against doping and temperature", "of": {"carriers": "holes"}, "method": {"name": "Boltzmann equation at a constant relaxation time, on r²SCAN's bands with spin–orbit coupling and without rVV10", "program": "The DFT code and BoltzTraP2 26.3.1", "known_error": "In our only tests with gaps over 1 eV in r²SCAN, on three oxides and TiCoSb, whose gaps reach 2.2 eV, it fell short of all 14 measured coefficients, typically by a third. Our checks add no k-points between the lines that a note describes, so a value can occasionally be off by several times what they show, above all where many bands cross near an edge, as in a supercell."}, "notes": ["Each mass is that of one parabolic band with as many holes and the same conductivity or Seebeck coefficient.", "The values without an axis are for grains of all orientations side by side.", "While one sign of carrier conducts, the coefficient depends on how the relaxation time changes with energy, and not on its length. The second set of values has scattering in proportion to the density of states, which in doped crystals missed measurements by more, nearly always falling short, and sometimes had the wrong sign.", "Doping only moves the Fermi level in the static crystal's bands, which is crude at 10²¹ per cm³. Phonon drag and polarons are left out, and whether the crystal can be so doped or so heated isn't calculated.", "The remaining notes are on the crystal's structure and ground state.", "Without spin–orbit coupling, a narrow gap in r²SCAN+rVV10 of a compound of Sb, Te, Hg or Tl can be too wide as well as too narrow.", "With spin–orbit coupling a gap in r²SCAN+rVV10 is usually too narrow, so it needn't be nearer the real one than the gap without."], "caution": "Some of these results are doubtful; see the notes after them.", "structure": {"cell": {"a": 4.781, "b": 18.314, "c": 7.948}, "sites": [["Ba", "4a", 0, 0.0312, 0], ["Ba", "4a", 0, 0.1958, 0.2936], ["Mg", "4a", 0, 0.4087, 0.1375], ["Sb", "4a", 0, 0.1695, 0.723], ["As", "4a", 0, 0.4449, 0.7957]], "relaxed_in": "r²SCAN+rVV10", "starting_structure": "a calculated one from the Open Quantum Materials Database"}, "values": {"net_doping_per_cm3": [1e+18, 1e+19, 1e+20, 1e+21], "seebeck_coefficient_microvolt_per_K": {"300 K": [434, 248, 113, 31], "600 K": [564, 368, 192, 65], "900 K": [609, 438, 250, 98]}, "seebeck_coefficient_with_scattering_by_density_of_states_microvolt_per_K": {"300 K": [346, 162, 46, -6], "600 K": [464, 269, 104, -3], "900 K": [485, 340, 156, 15]}, "seebeck_coefficient_by_axis_microvolt_per_K": {"a": {"300 K": [424, 237, 104, 32], "600 K": [553, 358, 185, 68], "900 K": [594, 433, 246, 102]}, "b": {"300 K": [446, 260, 117, 24], "600 K": [566, 370, 188, 53], "900 K": [613, 430, 240, 81]}, "c": {"300 K": [444, 259, 125, 36], "600 K": [583, 388, 210, 71], "900 K": [631, 456, 266, 105]}}, "conductivity_over_relaxation_time_1e18_per_ohm_m_s": {"300 K": [0.048, 0.46, 3.9, 24], "600 K": [0.038, 0.37, 3.4, 21], "900 K": [0.03, 0.29, 2.7, 18]}, "conductivity_over_relaxation_time_by_axis_1e18_per_ohm_m_s": {"a": {"300 K": [0.077, 0.73, 5.5, 31], "600 K": [0.055, 0.54, 4.7, 28], "900 K": [0.042, 0.41, 3.8, 25]}, "b": {"300 K": [0.037, 0.36, 3.3, 17], "600 K": [0.031, 0.31, 2.8, 16], "900 K": [0.024, 0.24, 2.2, 13]}, "c": {"300 K": [0.031, 0.3, 2.8, 22], "600 K": [0.027, 0.27, 2.6, 20], "900 K": [0.024, 0.23, 2.2, 17]}}, "undoped_seebeck_coefficient_microvolt_per_K": {"600 K": -250, "900 K": -225}, "undoped_seebeck_coefficient_with_scattering_by_density_of_states_microvolt_per_K": {"600 K": -522, "900 K": -423}, "undoped_seebeck_coefficient_by_axis_microvolt_per_K": {"a": {"600 K": -386, "900 K": -327}, "b": {"600 K": null, "900 K": -4}, "c": {"600 K": -165, "900 K": -153}}, "undoped_conductivity_over_relaxation_time_1e18_per_ohm_m_s": {"600 K": 0.00014, "900 K": 0.0081}, "undoped_conductivity_over_relaxation_time_by_axis_1e18_per_ohm_m_s": {"a": {"600 K": 0.00025, "900 K": 0.014}, "b": {"600 K": 8.5e-05, "900 K": 0.0046}, "c": {"600 K": 9.3e-05, "900 K": 0.0056}}, "undoped_carriers_of_each_sign_per_cm3": {"600 K": 1400000000000000.0, "900 K": 9.3e+16}, "fermi_level_below_the_valence_band_top_eV": {"300 K": [-0.06, 0.0, 0.1, 0.31], "600 K": [-0.2, -0.07, 0.06, 0.29], "900 K": [-0.37, -0.19, 0.0, 0.25]}, "conductivity_mass_in_electron_masses": {"300 K": [0.58, 0.61, 0.73, 1.2], "600 K": [0.75, 0.76, 0.84, 1.3], "900 K": [0.96, 0.97, 1.0, 1.6]}, "seebeck_mass_in_electron_masses": {"300 K": [0.63, 0.67, 0.9, 1.0], "600 K": [0.86, 0.88, 0.97, 1.1], "900 K": [1.0, 1.0, 1.1, 1.2]}, "highest_power_factor_over_relaxation_time_1e10_W_per_m_K2_s": {"300 K": 5.0, "600 K": 14, "900 K": 21}, "doping_at_that_power_factor_per_cm3": {"300 K": 1e+20, "600 K": 2e+20, "900 K": 4e+20}, "seebeck_coefficient_at_that_power_factor_microvolt_per_K": {"300 K": 96, "600 K": 137, "900 K": 159}, "with_a_coefficient_of_at_least_100_microvolt_per_K": {"highest_power_factor_over_relaxation_time_1e10_W_per_m_K2_s": {"300 K": 5.0}, "doping_at_that_power_factor_per_cm3": {"300 K": 1e+20}, "seebeck_coefficient_at_that_power_factor_microvolt_per_K": {"300 K": 101}}, "gap_of_these_bands_eV": 1.04}, "ground_state": {"method": "r²SCAN+rVV10", "program": "dft", "energy_above_hull_meV_per_atom": 30, "magnetic_order": "none"}, "notes_on_the_results": {"notes": ["The undoped crystal's own electrons and holes change the coefficient by 10 μV/K or more up to 10¹⁸ per cm³ at 900 K, and the second set's often at heavier doping and lower temperature too. Those values hang on the gap, and on giving electrons and holes the same relaxation time. r²SCAN usually makes a gap too narrow. HSE06 gives these bands a gap of 1.24 eV.", "The bands have a gap of 1.04 eV, against a gap of 1.15 eV without spin–orbit coupling.", "Within 0.3 eV of their top, the valence bands have maxima at Γ (one valley) and at Γ (one valley, 0.08 eV lower).", "The sums count the calculated bands' states within 1.2 eV of the band edges, with BoltzTraP2's limit on the Fermi function's argument (fd._FD_XMAX) set to 60. For the second set, our script finds the mean squared velocity at each energy in bins of 0.005 meV, on up to eight randomly shifted k-meshes.", "BoltzTraP2 interpolated the bands from 308 k-points that symmetry leaves distinct, and misses further points near the edges by about 1 meV. The crystal's lattice planes lie up to 9.2 Å apart, so each k-point near a band edge was put on a line of 16 across the zone, at right angles to those planes. As a check, the sums were repeated with lines of half as many, and with a Fourier series that is smoother from one line to the next, each time with other random shifts. That changes the given tables of Seebeck coefficients and conductivities by 4% or less, with a coefficient's size taken as at least 86 μV/K and at most 500. Any that it changes by over 5%, or doesn't give, is null, as is an axis's coefficient wherever its conductivity is. So is any mass or power factor that rests on one, or itself changes by over 10%, or whose best doping isn't settled.", "The undoped values hang on the gap, and the coefficient above all on the assumption that electrons and holes have the same relaxation time. At 600 and 900 K they hold only for a perfect crystal, since a real one's defects can outnumber so few carriers. At 300 K so few carriers cross the gap that they aren't given.", "The highest power factor is sought among the dopings of 10¹⁷ to 10²¹ per cm³ that give the coefficient the carriers' own sign, and leave the Fermi level within 0.5 eV of the gap. At 300 K its coefficient is under 100 μV/K in size, so the carriers' own conduction of heat would leave a poor thermoelectric."]}, "run_times": {"this_property": ["r²SCAN single point, 2 runs (10 atoms): 14 s (36 k-points) and 31 s (144 k-points) on 4 vCPUs (AMD EPYC).", "r²SCAN single point with band energies (10 atoms, 36 k-points, bands at 62 k-points): 15 s on 16 vCPUs (AMD EPYC).", "r²SCAN single point with band energies, 3 runs (10 atoms, 36 k-points): from 14 s (bands at 8 k-points) to 22 s (bands at 17 k-points) on 4 vCPUs (AMD EPYC), summing to 51 s.", "r²SCAN+SOC single point with band energies, 3 runs (10 atoms, 36 k-points): from 17 s (bands at 34 k-points) to 41 s (bands at 30 k-points) on 16 vCPUs, summing to 87 s.", "r²SCAN+SOC single point with band energies (10 atoms, 36 k-points, bands at 204 k-points): 3.0 min on 16 vCPUs (Intel Xeon).", "BoltzTraP2, band interpolation and Boltzmann transport, 3 runs (10 atoms, 22 bands): from 12 s to 18 s (both of those: 308 irreducible k-points) on 4 vCPUs (Intel Xeon), summing to 47 s.", "BoltzTraP2, band interpolation and search for valleys (10 atoms, 22 bands, 110 irreducible k-points): 2 s on 4 vCPUs (AMD EPYC).", "Together these used 85 vCPU-minutes."]}}